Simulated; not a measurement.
{"material": "Al0.67Sc0.33N with Mg on 12.5% of the cation sites and compensating vacancies on 4.17% of the N sites, stress-free", "series": ["Wurtzites with 6 Mg on cation sites and 2 anion vacancies, in a cell of 48 formula units, stress-free: the host changes", "Al0.67Sc0.33N with 3n Mg on cation sites and n anion vacancies, in a cell of 48 formula units, stress-free: the number n changes", "Al0.67Sc0.33N with 6 X on cation sites and 2 anion vacancies, in a cell of 48 formula units, stress-free: the element X changes"], "method": "Plane-wave PAW DFT in our DFT code, with static nuclei, in a neutral periodic cell of 48 formula units, Al26Sc16Mg6N46. Structures were searched with the learned potential PET-MAD, which also proposed the steps, and relaxed on r²SCAN+rVV10's forces at the k-point (¼, ¼, ¼). Values in r²SCAN, PBEsol and LDA are each relaxed again in that functional, on its own lattice, and HSE06's are single points on the r²SCAN+rVV10 structures. Energies, gaps and charges are taken on four k-points that include Γ, after a search for lower electronic states, which also tries spin in the main method, and in the others if the gap is narrow. A gap is between the last filled and the first empty level there, a defect's included. The smooth cutoff is centred at 570 eV, or 510 eV in HSE06. The cell's size and c/a are free, and it keeps its hexagonal or cubic shape. The cations are in one fixed quasi-random arrangement. Coordinations are Hoppe's effective ones, with their weighted bond lengths. PET-MAD tried each compensating vacancy or guest anion on each site in turn, separately in each stress-free phase. The layered structure is the wurtzite's own cell, relaxed with each column's mean buckling held at zero, so it needn't be a minimum. Rock salt and zinc blende have a quasi-random arrangement of their own. Two cells' levels are lined up by the mean electrostatic potential at their N atoms. There is no vibrational, surface or interface energy.", "known_errors": ["The checks against measurements give mean differences, for r²SCAN+rVV10 unless another method is named. Our marks were set beforehand. A value's is in brackets, and changes between compositions or stresses have to be within 50% of their size, with 80% going the right way.", "The lattice constant a, against AlScN and GaScN films: 0.8% off on 13 values (mark 1%); the changes are 31% off; 9 of 9 go the right way. This met our marks.", "The ratio c/a, against AlScN, AlBN, GaScN and ZnMgO films: 0.9% off on 20 values (mark 1.5%); the changes are 33% off; 12 of 12 go the right way. This met our marks.", "The HSE06 gap, against AlScN, AlBN, AlYN and ZnMgO films: 12% off on 13 values (mark 10%); the changes are 39% off; 7 of 8 go the right way. This missed our marks.", "The dopant's share past which rock salt is lower than wurtzite, against where it first appears in films: 33% off on 4 values (mark 25%). This missed our marks. It's 49% against 35 to 40% in AlScN, 37% against 58% in ZnMgO, and 19% against 30% in AlCrN.", "Other dopants weren't checked, nor the effects of vacancies or strain.", "VASP's r²SCAN+rVV10 differs by 1% on 7 energies (of 339 meV per formula unit on average).", "In undoped crystals, on 33 energies (of 350 meV per formula unit on average), the differences from the RPA are 3% for r²SCAN+rVV10, 5% for r²SCAN, 9% for PBEsol, 6% for LDA and 4% for HSE06.", "A doped cell's stress-free phases are searched twice, the second time harder. So a lower form may remain.", "Another quasi-random arrangement of the dopants changed 36 energies between phases by 5% on average, and 27 meV per formula unit at most."], "energy_over_the_wurtzite_phase_meV_per_formula_unit": {"layered hexagonal (held flat)": {"r²SCAN+rVV10": 12.3, "r²SCAN": 20.6, "PBEsol": -9.9, "LDA": -17.8, "HSE06": 13.1, "methods_agree_on_the_sign": "no"}, "rock salt": {"r²SCAN+rVV10": 3.4, "r²SCAN": 43.6, "PBEsol": -48.8, "LDA": -71.5, "HSE06": 17.8, "methods_agree_on_the_sign": "no"}, "zinc blende": {"r²SCAN+rVV10": 131.1, "r²SCAN": 126.6, "PBEsol": 126.0, "LDA": 134.4, "HSE06": 130.9, "methods_agree_on_the_sign": "yes"}}, "lowest_of_these": {"r²SCAN+rVV10": "wurtzite", "r²SCAN": "wurtzite", "PBEsol": "rock salt", "LDA": "rock salt", "HSE06": "wurtzite"}, "changes": {"from": "AlN with Sc on 33.3% of the cation sites, stress-free", "the layered hexagonal (held flat) phase's energy over the wurtzite phase's, in meV per formula unit": {"r²SCAN+rVV10": -63.3, "r²SCAN": -65.7, "PBEsol": -50.6, "LDA": -48.8, "HSE06": -61.0, "methods_agree_on_the_sign": "yes"}, "the rock salt phase's energy over the wurtzite phase's, in meV per formula unit": {"r²SCAN+rVV10": -98.5, "r²SCAN": -103.8, "PBEsol": -75.2, "LDA": -74.8, "HSE06": -91.2, "methods_agree_on_the_sign": "yes"}, "the zinc blende phase's energy over the wurtzite phase's, in meV per formula unit": {"r²SCAN+rVV10": 27.5, "r²SCAN": 24.5, "PBEsol": 27.1, "LDA": 31.2, "HSE06": 24.0, "methods_agree_on_the_sign": "yes"}, "the wurtzite phase's gap, in eV": {"r²SCAN+rVV10": -2.07, "r²SCAN": -2.0, "PBEsol": -1.91, "LDA": -1.87, "HSE06": -2.27, "methods_agree_on_the_sign": "yes"}, "the wurtzite phase's last filled and first empty levels, in eV": {"HSE06": [0.43, -1.84]}}, "phases": {"wurtzite": {"search": "PET-MAD relaxed 217 starts, of which 174 kept this phase, and r²SCAN+rVV10 refined 18.", "r²SCAN+rVV10": {"a_A": 3.332, "c_A": 4.893, "c_over_a": 1.468, "mean_u": 0.4133, "least_and_most_buckling_of_a_column_A": [-0.04, 0.63], "volume_per_cation_site_A3": 23.53, "by_element": {"Al": {"coordination": 3.9, "bond_A": 1.901, "bader_charge_e": 2.49}, "Sc": {"coordination": 4.0, "bond_A": 2.094, "bader_charge_e": 1.87}, "Mg": {"coordination": 3.4, "bond_A": 2.051, "bader_charge_e": 1.68}, "N": {"coordination": 3.8, "bond_A": 1.962, "bader_charge_e": -2.28}}}, "r²SCAN": {"a_A": 3.334, "c_A": 4.918}, "PBEsol": {"a_A": 3.343, "c_A": 4.854}, "LDA": {"a_A": 3.322, "c_A": 4.783}, "gap_eV": {"r²SCAN+rVV10": 1.63, "r²SCAN": 1.75, "PBEsol": 1.28, "LDA": 1.27, "HSE06": 2.31}, "lowest_sites_found": [{"what": "anion vacancy", "bonded_sites": ["Al", "Mg", "Mg", "Sc"], "nearest_dopant_A": 1.9, "nearest_vacancy_A": 3.3}, {"what": "anion vacancy", "bonded_sites": ["Al", "Al", "Mg", "Mg"], "nearest_dopant_A": 2.0, "nearest_vacancy_A": 3.3}]}, "layered hexagonal (held flat)": {"r²SCAN+rVV10": {"a_A": 3.478, "c_A": 4.296, "c_over_a": 1.235, "mean_u": 0.5, "least_and_most_buckling_of_a_column_A": [0.0, 0.0], "volume_per_cation_site_A3": 22.5, "by_element": {"Al": {"coordination": 4.4, "bond_A": 1.966, "bader_charge_e": 2.5}, "Sc": {"coordination": 4.7, "bond_A": 2.115, "bader_charge_e": 1.87}, "Mg": {"coordination": 4.0, "bond_A": 2.078, "bader_charge_e": 1.68}, "N": {"coordination": 4.5, "bond_A": 2.019, "bader_charge_e": -2.28}}}, "r²SCAN": {"a_A": 3.483, "c_A": 4.302}, "PBEsol": {"a_A": 3.482, "c_A": 4.286}, "LDA": {"a_A": 3.453, "c_A": 4.245}, "gap_eV": {"r²SCAN+rVV10": 0.79, "r²SCAN": 0.85, "PBEsol": 0.47, "LDA": 0.49, "HSE06": 1.38}, "last_filled_and_first_empty_levels'_shifts_from_the_wurtzite_phase_eV": {"HSE06": [0.73, -0.2]}}, "rock salt": {"search": "PET-MAD relaxed 171 starts, of which 171 kept this phase, and r²SCAN+rVV10 refined 18.", "r²SCAN+rVV10": {"a_A": 4.263, "volume_per_cation_site_A3": 19.37, "by_element": {"Al": {"coordination": 5.4, "bond_A": 2.047, "bader_charge_e": 2.51}, "Sc": {"coordination": 5.7, "bond_A": 2.173, "bader_charge_e": 1.89}, "Mg": {"coordination": 5.3, "bond_A": 2.153, "bader_charge_e": 1.7}, "N": {"coordination": 5.5, "bond_A": 2.094, "bader_charge_e": -2.29}}}, "r²SCAN": {"a_A": 4.271}, "PBEsol": {"a_A": 4.259}, "LDA": {"a_A": 4.222}, "gap_eV": {"r²SCAN+rVV10": 1.36, "r²SCAN": 1.45, "PBEsol": 0.94, "LDA": 0.94, "HSE06": 1.96}, "last_filled_and_first_empty_levels'_shifts_from_the_wurtzite_phase_eV": {"HSE06": [0.6, 0.25]}, "lowest_sites_found": [{"what": "anion vacancy", "bonded_sites": ["Al", "Al", "Al", "Mg", "Sc", "Sc"], "nearest_dopant_A": 2.1, "nearest_vacancy_A": 3.0}, {"what": "anion vacancy", "bonded_sites": ["Al", "Al", "Al", "Al", "Mg", "Mg"], "nearest_dopant_A": 2.1, "nearest_vacancy_A": 3.0}]}, "zinc blende": {"search": "PET-MAD relaxed 171 starts, of which 171 kept this phase, and r²SCAN+rVV10 refined 12.", "r²SCAN+rVV10": {"a_A": 4.594, "volume_per_cation_site_A3": 24.25, "by_element": {"Al": {"coordination": 3.8, "bond_A": 1.901, "bader_charge_e": 2.47}, "Sc": {"coordination": 4.0, "bond_A": 2.079, "bader_charge_e": 1.86}, "Mg": {"coordination": 3.3, "bond_A": 2.03, "bader_charge_e": 1.66}, "N": {"coordination": 3.7, "bond_A": 1.957, "bader_charge_e": -2.26}}}, "r²SCAN": {"a_A": 4.602}, "PBEsol": {"a_A": 4.596}, "LDA": {"a_A": 4.557}, "gap_eV": {"r²SCAN+rVV10": 1.84, "r²SCAN": 1.92, "PBEsol": 1.5, "LDA": 1.55, "HSE06": 2.54}, "last_filled_and_first_empty_levels'_shifts_from_the_wurtzite_phase_eV": {"HSE06": [-0.32, -0.09]}, "lowest_sites_found": [{"what": "anion vacancy", "bonded_sites": ["Al", "Al", "Al", "Mg"], "nearest_dopant_A": 2.0, "nearest_vacancy_A": 5.6}, {"what": "anion vacancy", "bonded_sites": ["Al", "Mg", "Mg", "Mg"], "nearest_dopant_A": 2.0, "nearest_vacancy_A": 5.6}]}}, "r²SCAN+rVV10_structure_of_the_wurtzite_phase": {"cell_A": [[9.997, 0.0, 0.0], [0.0, 11.544, 0.0], [0.0, 0.0, 9.786]], "fractional_positions": {"Al": "0.0035 0.0021 0.0080; 0.1652 0.2438 0.0153; 0.9920 0.1529 0.2573; 0.9926 0.0044 0.5011; 0.9608 0.1418 0.7711; 0.1610 0.9227 0.2537; 0.9891 0.4940 0.4470; 0.9969 0.6921 0.7102; 0.1660 0.9251 0.7536; 0.3412 0.1630 0.2676; 0.5072 0.4059 0.2691; 0.5156 0.2455 0.5058; 0.3474 0.4959 0.0264; 0.5042 0.7516 0.0022; 0.5127 0.9183 0.2577; 0.5195 0.7501 0.5014; 0.5093 0.9141 0.7474; 0.8338 0.2404 0.0082; 0.6673 0.1565 0.2592; 0.6761 0.9990 0.5033; 0.8324 0.2412 0.5078; 0.6718 0.1584 0.7531; 0.8362 0.9191 0.2561; 0.6721 0.5025 0.5105; 0.6712 0.6723 0.7584; 0.8356 0.9205 0.7476", "Sc": "0.1680 0.4100 0.2396; 0.9854 0.4955 0.0247; 0.1642 0.7464 0.9881; 0.1650 0.7566 0.4945; 0.3326 0.0011 0.9985; 0.4983 0.2506 0.9950; 0.3406 0.9913 0.4843; 0.3379 0.1644 0.7225; 0.4981 0.4214 0.7390; 0.3425 0.6758 0.2450; 0.3297 0.4984 0.4888; 0.3465 0.6783 0.7375; 0.6720 0.9952 0.9951; 0.8148 0.3996 0.2514; 0.8435 0.7515 0.9726; 0.6726 0.6649 0.2354", "Mg": "0.1568 0.2442 0.4548; 0.1633 0.4906 0.8117; 0.9939 0.6812 0.2671; 0.8125 0.3999 0.7555; 0.6607 0.4966 0.9933; 0.8201 0.7531 0.5066", "N": "0.9997 0.9986 0.1982; 0.1670 0.2252 0.2145; 0.9833 0.1597 0.4486; 0.1495 0.4159 0.4523; 0.0033 0.0017 0.6961; 0.0042 0.1667 0.9510; 0.1732 0.4112 0.9998; 0.9846 0.5058 0.2399; 0.1649 0.7629 0.2088; 0.9953 0.6474 0.5111; 0.1498 0.9298 0.4451; 0.1642 0.7689 0.7092; 0.0183 0.6274 0.8878; 0.1562 0.9239 0.9469; 0.3401 0.0006 0.2254; 0.5012 0.2422 0.2159; 0.3448 0.1735 0.4716; 0.5166 0.4061 0.4675; 0.3391 0.9882 0.7045; 0.5181 0.2384 0.7030; 0.3142 0.1738 0.9357; 0.4853 0.4181 0.9475; 0.3512 0.4918 0.2240; 0.5063 0.7682 0.1923; 0.3491 0.6824 0.4644; 0.5252 0.9098 0.4502; 0.3222 0.5067 0.6974; 0.5248 0.7590 0.6945; 0.3437 0.6579 0.9696; 0.4978 0.9060 0.9391; 0.6697 0.9994 0.2073; 0.8315 0.2237 0.1987; 0.6701 0.1616 0.4533; 0.8297 0.4071 0.4725; 0.6714 0.9988 0.7026; 0.8325 0.2309 0.6988; 0.6782 0.1673 0.9440; 0.8349 0.3968 0.9658; 0.6514 0.4873 0.2044; 0.8404 0.7666 0.1878; 0.6613 0.6562 0.4470; 0.8362 0.9261 0.4504; 0.6710 0.5167 0.7045; 0.8302 0.7612 0.7229; 0.6619 0.6745 0.9539; 0.8533 0.9302 0.9375"}}, "run_times": ["one phase's search with PET-MAD, and its r²SCAN+rVV10 relaxations in our DFT code, 6 runs (94 atoms): 548 to 4,032 s each on 8 vCPUs (AMD EPYC, Intel Xeon).", "one route's r²SCAN+rVV10 relaxations and elastic bands in our DFT code, with starts and steps from PET-MAD (94 atoms): 1,975 s on 8 vCPUs (Intel Xeon).", "r²SCAN+rVV10 single points in our DFT code, with a search for lower electronic states and Bader charges (94 atoms): 3,855 s on 8 vCPUs (Intel Xeon).", "the phases, bands and saddle relaxed again in r²SCAN, in our DFT code, with steps from PET-MAD (94 atoms): 1,756 s on 8 vCPUs (Intel Xeon).", "r²SCAN single points in our DFT code, with a search for lower electronic states (94 atoms): 408 s on 8 vCPUs (AMD EPYC).", "the phases, bands and saddle relaxed again in PBEsol, in our DFT code, with steps from PET-MAD (94 atoms): 379 s on 8 vCPUs (AMD EPYC).", "PBEsol single points in our DFT code, with a search for lower electronic states (94 atoms): 443 s on 8 vCPUs (Intel Xeon).", "the phases, bands and saddle relaxed again in LDA, in our DFT code, with steps from PET-MAD (94 atoms): 476 s on 8 vCPUs (Intel Xeon).", "LDA single points in our DFT code, with a search for lower electronic states (94 atoms): 338 s on 8 vCPUs (Intel Xeon).", "HSE06 single points in our DFT code, with a search for lower electronic states (94 atoms): 5,139 s on 16 vCPUs (Intel Xeon)."]}